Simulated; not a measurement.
{"formula": "LuBiO4", "space_group": "P2/c", "property": "Seebeck coefficient against doping and temperature", "of": {"carriers": "electrons"}, "method": {"name": "Boltzmann equation at a constant relaxation time, on HSE06's bands with spin–orbit coupling, as our own script fitted them to its levels and r²SCAN's", "program": "The DFT code and BoltzTraP2 26.3.1", "known_error": "In our tests on 16 doped crystals with gaps under 1 eV in r²SCAN, it missed 66 measured coefficients by 20 μV/K in the median, and nine in ten by under 70."}, "notes": ["BoltzTraP2 interpolated the bands from 277 k-points that symmetry leaves distinct, and misses further points near the edges by about 3 meV.", "Each mass is that of one parabolic band with as many electrons and the same conductivity or Seebeck coefficient.", "The values without an axis are for grains of all orientations side by side. In so low a symmetry the axes are the conductivity's principal ones, which are found anew at each doping and temperature.", "While one sign of carrier conducts, the coefficient depends on how the relaxation time changes with energy, and not on its length. The second set of values has scattering in proportion to the density of states, which in doped crystals missed measurements by more, nearly always falling short, and sometimes had the wrong sign.", "The highest power factor is sought among the dopings of 10¹⁷ to 10²¹ per cm³ that give the coefficient the carriers' own sign, and leave the Fermi level within 0.5 eV of the gap.", "Doping only moves the Fermi level in the static crystal's bands, which is crude at 10²¹ per cm³. Phonon drag and polarons are left out, and whether the crystal can be so doped or so heated isn't calculated."], "caution": "Some of these results are doubtful; see the notes after them.", "values": {"net_doping_per_cm3": [1e+18, 1e+19, 1e+20, 1e+21], "seebeck_coefficient_microvolt_per_K": {"300 K": [-362, -176, -52, null], "600 K": [-454, -260, -100, null], "900 K": [-510, -314, -139, null]}, "seebeck_coefficient_with_scattering_by_density_of_states_microvolt_per_K": {"300 K": [-311, -133, -27, null], "600 K": [-400, -209, -58, null], "900 K": [-452, -257, -87, null]}, "seebeck_coefficient_by_axis_microvolt_per_K": {"best conducting": {"300 K": [-363, -177, -53, null], "600 K": [-455, -261, -100, null], "900 K": [-511, -315, -140, null]}, "second": {"300 K": [-362, -176, -52, null], "600 K": [-453, -260, -99, null], "900 K": [-509, -313, -139, null]}, "third": {"300 K": [-362, -176, -52, null], "600 K": [-454, -260, -99, null], "900 K": [-509, -314, -139, null]}}, "conductivity_over_relaxation_time_1e18_per_ohm_m_s": {"300 K": [0.078, 0.77, 6.7, null], "600 K": [0.073, 0.72, 6.5, null], "900 K": [0.068, 0.68, 6.2, null]}, "conductivity_over_relaxation_time_by_axis_1e18_per_ohm_m_s": {"best conducting": {"300 K": [0.11, 1.1, 9.5, null], "600 K": [0.1, 1.0, 9.2, null], "900 K": [0.096, 0.96, 8.8, null]}, "second": {"300 K": [0.063, 0.62, 5.4, null], "600 K": [0.059, 0.58, 5.2, null], "900 K": [0.055, 0.54, 5.0, null]}, "third": {"300 K": [0.062, 0.61, 5.3, null], "600 K": [0.058, 0.57, 5.2, null], "900 K": [0.054, 0.54, 4.9, null]}}, "fermi_level_above_the_conduction_band_bottom_eV": {"300 K": [-0.04, 0.03, 0.2, null], "600 K": [-0.14, -0.01, 0.19, null], "900 K": [-0.27, -0.08, 0.16, null]}, "conductivity_mass_in_electron_masses": {"300 K": [0.36, 0.37, 0.42, null], "600 K": [0.39, 0.39, 0.43, null], "900 K": [0.41, 0.42, 0.45, null]}, "seebeck_mass_in_electron_masses": {"300 K": [0.36, 0.36, 0.38, null], "600 K": [0.37, 0.37, 0.39, null], "900 K": [0.38, 0.38, 0.4, null]}, "highest_power_factor_over_relaxation_time_1e10_W_per_m_K2_s": {"300 K": 2.5, "600 K": 6.8, "900 K": 12}, "doping_at_that_power_factor_per_cm3": {"300 K": 2e+19, "600 K": 5e+19, "900 K": 1e+20}, "seebeck_coefficient_at_that_power_factor_microvolt_per_K": {"300 K": -136, "600 K": -136, "900 K": -137}, "gap_of_these_bands_eV": 2.06}, "structure": {"cell": {"a": 5.184, "b": 5.415, "c": 5.404, "beta": 92.38}, "sites": [["Lu", "2e", 0, 0.2413, 0.25], ["Bi", "2f", 0.5, 0.7318, 0.25], ["O", "4g", 0.2424, 0.0502, 0.5575], ["O", "4g", 0.2463, 0.4542, -0.0341]], "relaxed_in": "r²SCAN", "starting_structure": "a calculated one, made by putting other elements into a structure from the Materials Project or the Crystallography Open Database and relaxing it with the learned potential PET-OMat"}, "ground_state": {"method": "r²SCAN", "program": "dft", "energy_above_hull_meV_per_atom": 0, "magnetic_order": "none"}, "notes_on_the_results": {"notes": ["The bands are r²SCAN's, corrected by a fit to HSE06's own levels at 65 k-points. Near the edges the fit misses a point that is left out of it by about 23 meV, on average.", "The bands have a gap of 2.06 eV, against a gap of 0.94 eV in r²SCAN with spin–orbit coupling.", "Within 0.3 eV of their bottom, the conduction bands have minima at Γ (one valley). Near the valence band's top the fit misses one of HSE06's own levels by 90 meV.", "A null Seebeck coefficient at one doping is where the Fermi level would lie over 0.5 eV beyond the gap, which wasn't calculated.", "The remaining notes are on the crystal's structure and ground state.", "At its size, the gap in r²SCAN is typically 20 to 40% too narrow, by our tests, and can be under half the real one."]}, "run_times": {"this_property": ["r²SCAN+SOC single point with band energies, 6 runs (12 atoms, 126 k-points): from 17 s (bands at 11 k-points) to 56 s (bands at 86 k-points) on 16 vCPUs (Intel Xeon), summing to 3.7 min.", "Gaussian-process model of a hybrid's correction to the bands, 5 runs: 2 to 5 s each on 4 vCPUs (AMD EPYC), summing to 16 s.", "HSE06+SOC single point with band energies, 4 runs (12 atoms, 24 k-points, light settings): from 65 s (bands at 12 k-points) to 2.6 min (bands at 18 k-points) on 16 vCPUs (Intel Xeon), summing to 7.3 min.", "BoltzTraP2, band interpolation and Boltzmann transport (12 atoms, 10 bands, 277 irreducible k-points): 8 s on 4 vCPUs (AMD EPYC).", "BoltzTraP2, band interpolation and search for valleys (12 atoms, 10 bands, 277 irreducible k-points): 4 s on 4 vCPUs (AMD EPYC).", "Together these used 3.0 vCPU-hours."]}}